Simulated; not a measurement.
{"formula": "EuHgBr2", "space_group": "R-3m", "property": "effective masses", "method": {"name": "r²SCAN+rVV10 without spin–orbit coupling or phonons, as the bare bands' conductivity masses, averaged over each edge's carriers at 300 K", "program": "The DFT code and BoltzTraP2 26.3.1", "known_error": "We have no test on magnets or on bands as narrow as its holes', whose masses depend strongly on the functional, and whose real carriers often hop as small polarons."}, "notes": ["A carrier's mass is the harmonic mean over directions.", "The distance to the next band is the least at one k-point, among the states within 0.1 eV of the edge.", "A density-of-states mass is that of one band with both spins which would hold as many carriers.", "Spin–orbit coupling on its heavy atoms can change the masses markedly.", "Spin–orbit coupling splits a degenerate valence top, and can make the holes' density-of-states mass lighter.", "The moments are held in their order, which a real crystal may have lost at 300 K. Another order, even of nearly the same energy, can halve or double a heavy mass.", "Values are capped at 50 mₑ. A heavier mass is only rough, and the interpolation's noise can make it far too light.", "r²SCAN+rVV10 puts europium's filled 4f states too high, so the holes here may be theirs where a real crystal's aren't.", "Coordinates of k are in the reciprocal axes of the conventional cell.", "The remaining notes are on the crystal's structure and ground state.", "r²SCAN can make the volume of a compound of divalent Eu 5% too small.", "r²SCAN puts europium's filled 4f states too high, so the real gap may be much wider than r²SCAN's.", "With spin–orbit coupling a gap in r²SCAN+rVV10 is usually too narrow, so it needn't be nearer the real one than the gap without.", "r²SCAN+rVV10 can choose the wrong magnetic order, or give one to a crystal that really has none."], "caution": "Some of these results are doubtful; see the notes after them.", "values": {"electron_mass_mₑ": 0.9, "electron_masses_by_direction_mₑ": {"in the ab plane": 0.6, "along c": 50}, "electron_density_of_states_mass_mₑ": 2.4, "effective_density_of_conduction_states_at_300_K_per_cm3": 9.2e+19, "conduction_bottom_at": "zone-boundary point k = (0.5, 0, 0.5)", "distance_to_the_next_conduction_band_of_its_spin_eV": 0.5, "distance_to_the_conduction_bottom_of_the_other_spin_eV": 0.36, "hole_mass_mₑ": 18, "hole_masses_by_direction_mₑ": {"in the ab plane": 12, "along c": "over 50"}, "hole_density_of_states_mass_mₑ": 16, "effective_density_of_valence_states_at_300_K_per_cm3": 1.6e+21, "valence_top_at": "zone-boundary point k = (0, 0, 1.5)", "distance_to_the_next_valence_band_of_its_spin_eV": 0.0, "distance_to_the_valence_top_of_the_other_spin_eV": 2.14}, "structure": {"cell": {"a": 4.382, "c": 26.883}, "sites": [["Eu", "3a", 0, 0, 0], ["Hg", "3b", 0, 0, 0.5], ["Br", "6c", 0, 0, 0.273]], "relaxed_in": "r²SCAN+rVV10", "starting_structure": "a calculated one from the Alexandria database"}, "ground_state": {"method": "r²SCAN+rVV10", "program": "dft", "energy_above_hull_meV_per_atom": 154, "magnetic_order": "ferromagnetic", "kind_of_order_is_decided_in_this_method": false}, "notes_on_the_results": {"notes": ["Holes, whose edge lies at the zone-boundary point k = (0, 0, 1.5): 12.3 mₑ in the ab plane and 640 along c, with a harmonic mean of 18.3. Their density-of-states mass, that of one band with both spins which would hold as many carriers as all their valleys do, is 16.2 mₑ. Three bands of one spin meet at the edge, to within 5 meV. The other spin's edge lies about 2.14 eV lower.", "HSE06 puts the conduction bottom at zone-boundary point k = (0, 0, 1.5), so the electrons' masses may differ from these.", "The gap of these bands, 1.15 eV, is well under HSE06's, 3.15, so their edges may be other states than the real ones, or have other shapes.", "The remaining notes are on the crystal's structure and ground state.", "The crystal's strongest bonds, judged by their lengths, formed layers before its relaxation, and now form a three-dimensional network.", "The magnetic order is undecided, since the lowest states are too close to rank with confidence."]}, "run_times": {"this_property": ["r²SCAN+rVV10 single point with band energies, 2 runs (4 atoms, 338 k-points, spin-polarised): 15 s (bands at 1 k-point) and 29 s (bands at 49 k-points) on 4 vCPUs (Intel Xeon).", "r²SCAN+rVV10 single point with band energies, 4 runs (4 atoms, 338 k-points, spin-polarised): from 11 s (bands at 193 k-points) to 22 s (bands at 320 k-points) on 16 vCPUs (Intel Xeon), summing to 69 s.", "BoltzTraP2, band interpolation and Boltzmann transport (4 atoms, 9 bands, 458 irreducible k-points): 11 s on 4 vCPUs (AMD EPYC).", "Together these used 22 vCPU-minutes."]}}